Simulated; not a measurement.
{"formula": "Ba5Zn5In", "space_group": "P-6m2", "property": "optical response and colour of a metal", "method": {"name": "r²SCAN", "program": "dft", "known_error": "In our tests on 21 metals, its reflectance near 633 nm missed the measured one by 4 percentage points in the median, but by 19 to 28 in copper, TiN and AuAl₂, and in an earlier test by 38 in VN."}, "notes": ["The spectrum is that of independent particles, without local fields or spin–orbit coupling. The free electrons' damping isn't calculated, but taken as 0.1 eV. The transitions between bands are smeared by 0.1 eV, and their lifetimes, which would smooth peaks and dips, are left out.", "A reflectance is a flat surface's at normal incidence, and the colour is that of its mirror reflection in daylight. They and ε are means over polarisations. The film is free-standing and has that mean ε, and the sunlight is AM1.5G. The sphere is far smaller than the wavelength, and a value for a range is a mean over photon energy. The dip is the lowest clear local minimum from 390 to 750 nm, and its place is only rough.", "The lowest plasmon is taken as the first energy at which ε₁ rises through zero with an ε₂ under 2, or under 5 if that zero is sharp. The strongest peak of energy loss can lie far higher. Over 8 eV ε₁ often grazes zero, so the plasmon can be many eV wide, and another zero could have counted. Its energy hasn't been tested against measurement."], "structure": {"cell": {"a": 6.064, "c": 11.057}, "sites": [["Ba", "1a", 0, 0, 0], ["Ba", "2h", "1/3", "2/3", 0.3327], ["Ba", "2i", "2/3", "1/3", 0.1939], ["Zn", "2g", 0, 0, 0.3555], ["Zn", "3k", 0.8071, 0.1929, 0.5], ["In", "1c", "1/3", "2/3", 0]], "relaxed_in": "r²SCAN", "starting_structure": "a calculated one, made by putting other elements into a structure from the Materials Project or the Crystallography Open Database and relaxing it with the learned potential PET-OMat"}, "values": {"unscreened_plasma_energy_of_free_electrons_eV": 2.46, "least_unscreened_plasma_energy_over_polarisations_eV": 1.45, "polarisation_of_plasmon_and_onset": "across c", "lowest_plasmon_eV": 9.02, "interband_onset_eV": null, "reflectance_percent": {"450 nm": 41, "550 nm": 50, "633 nm": 57, "650 nm": 59}, "permittivity_at_633_nm": {"ε1": -5.0, "ε2": 12}, "dip_in_reflectance": {"wavelength_nm": 480, "reflectance_percent": 38}, "interband_ε2": {"0.5 eV": 48, "0.75 eV": 33, "1 eV": 34, "1.25 eV": 32, "1.5 eV": 22, "2 eV": 11, "3 eV": 12, "5 eV": 3.9}, "plasmonic_quality_−ε1/ε2_at_633_nm": 0.43, "colour_CIELAB": {"L*": 76, "a*": 4, "b*": 10, "C*": 11}, "sunlight_absorbed_by_an_opaque_piece_percent": 43, "daylight_through_a_10_nm_film_percent": 41, "width_of_hyperbolic_range_eV": 0.0, "absorption_of_a_small_sphere_in_water_um2_per_um3": {"400 to 700 nm": 24, "700 to 1350 nm": 5.4}, "mean_interband_ε2_from_800_to_2500_nm": 32}, "ground_state": {"method": "r²SCAN", "program": "dft", "energy_above_hull_meV_per_atom": 4, "magnetic_order": "none"}, "notes_on_the_results": {"notes": ["The free electrons' plasma energy is 2.46 eV (2.8 across c and 1.5 along c). The plasmon is given for light polarised across c, where the crystal conducts best. That polarisation's ε₁ first rises through zero at 0.63 eV, but with an ε₂ of 40 that is too damped to count as a plasmon. The lowest zero that is sharp, or has little loss, is the plasmon at 9.02 eV.", "Up to 8 eV, the mean ε₂ of the transitions between bands has a local peak of 12 at 3.0 eV. For light polarised across c, the ε₂ of the transitions between bands is already over 1 at 0.3 eV, the lowest energy that is looked at, so no onset is given. A clear window, in which it stays under 1 just above the plasmon, is looked for only where the plasmon lies under 5 eV.", "At 633 nm, by axis, ε is −7.4 + 10i across c and −0.16 + 14i along c. Depending on the polarisation, it reflects 62% across c and 49% along c, a contrast of 13 points.", "Between 0.5 and 5 eV, a small sphere of it in water absorbs with its most prominent peak at 2.44 eV, where its cross-section for each volume is 31 μm² per μm³ and ε is −2.1 + 7.2i for the polarisation that absorbs most. By 5 eV that cross-section has risen further, to 128. The sphere's plasmon needs ε₁ near −3.5 and a small ε₂.", "From 2.69 eV to 3.00 eV, ε₁ is negative for one polarisation and positive for another, and that is the widest of several such stretches. But to count as hyperbolic it has to be larger in size than ε₂ in both, and no such range is 0.05 eV wide. Within that stretch it comes nearest at 2.95 eV, where ε is −1.2 + 10i across c and 2.1 + 16i along c."]}, "run_times": {"this_property": ["r²SCAN single point with independent-particle optics (11 atoms, 196 k-points, 184 bands, k·p interpolation between the k-points): 1.9 min on 4 vCPUs (AMD EPYC)."]}}